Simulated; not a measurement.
{"formula": "Li2S", "space_group": "Fm-3m", "property": "phonon spectrum", "method": {"name": "harmonic phonons by finite displacements in r²SCAN", "program": "The DFT code for the forces and phonopy 4.13 for the interpolation, with our own scripts for the force constants and sums", "known_error": "In our tests of r²SCAN on insulators without moments, the highest optical frequency at Γ, without any longitudinal shift, was typically 1.3% from the measured one (91 crystals) and the entropy at 298 K 1.2% (62), with nine in ten within about 6 and 4%, but one soft polar mode was 30% too low."}, "notes": ["The force constants are from frozen waves at 16 distinct wavevectors, on a superlattice that is at least 24 Å across.", "The LO–TO splitting is from Born charges and ε∞ found by perturbation theory with r²SCAN.", "The optical frequencies at Γ are without the shift of the longitudinal modes.", "The sums over the modes are given whether or not the crystal survives to each temperature, and leave out anharmonicity and thermal expansion.", "An instability between the calculated wavevectors could be missed, as could a weak one to a uniform strain.", "The Debye temperature is that of a Debye spectrum with the same mean frequency, and can lie far from the usual one, which rests on the sound waves.", "The dispersion's lines are in the reciprocal axes of the conventional cell, and run from Γ up to the wave that doubles the primitive cell. A point with * is interpolated, which is least sure for the lowest branches, and can make a real mode imaginary. At ζ = 0 the longitudinal modes have their shift for that direction.", "The remaining notes are on the crystal's structure and ground state.", "The gap in r²SCAN is typically 20 to 30% too narrow, by our tests."], "structure": {"cell": {"a": 5.69}, "sites": [["Li", "8c", 0.25, 0.25, 0.25], ["S", "4a", 0, 0, 0]], "relaxed_in": "r²SCAN", "starting_structure": "a measured one from the Crystallography Open Database"}, "values": {"has_imaginary_modes": false, "highest_frequency_cm-1": 512, "optical_frequencies_at_gamma_cm-1": [333, 333, 333, 384, 384, 384], "highest_longitudinal_frequency_at_gamma_cm-1": 469, "frequencies_at_zone_boundary_cm-1": {"L": [146, 146, 265, 343, 343, 344, 353, 353, 428], "X": [204, 204, 251, 260, 262, 262, 396, 396, 512]}, "dispersion_cm-1": {"(ζ, 0, 0)": {"ζ = 0": [0, 0, 0, 333, 333, 384, 384, 384, 469], "ζ = 1/4*": [67, 67, 104, 325, 325, 368, 387, 387, 473], "ζ = 1/2*": [127, 127, 189, 310, 310, 325, 388, 388, 488], "ζ = 3/4*": [177, 177, 242, 275, 281, 281, 394, 394, 504], "ζ = 1": [204, 204, 251, 260, 262, 262, 396, 396, 512]}, "(ζ, ζ, 0)": {"ζ = 0": [0, 0, 0, 333, 333, 384, 384, 384, 469], "ζ = 1/4*": [90, 94, 142, 319, 343, 366, 374, 381, 463], "ζ = 1/2*": [156, 174, 231, 293, 324, 337, 366, 382, 455], "ζ = 3/4*": [193, 228, 234, 264, 280, 294, 388, 391, 480], "ζ = 1": [204, 204, 251, 260, 262, 262, 396, 396, 512]}, "(ζ, ζ, ζ)": {"ζ = 0": [0, 0, 0, 333, 333, 384, 384, 384, 469], "ζ = 1/8*": [57, 57, 92, 334, 334, 379, 380, 380, 465], "ζ = 1/4*": [104, 104, 175, 336, 336, 360, 370, 370, 458], "ζ = 3/8*": [135, 135, 239, 340, 340, 350, 359, 359, 438], "ζ = 1/2": [146, 146, 265, 343, 343, 344, 353, 353, 428]}}, "density_of_states": {"bin_width_cm-1": 40, "percent_of_modes": [0, 1, 2, 7, 11, 7, 12, 15, 15, 17, 3, 9, 2]}, "mean_frequency_cm-1": 301, "mean_frequency_by_element_cm-1": {"Li": 344, "S": 215}, "debye_temperature_of_the_mean_frequency_K": 577, "widest_gap_cm-1": 6, "branch_groups": [{"branches": 8, "range_cm-1": [0, 422], "kinetic_energy_percent": {"Li": 63, "S": 37}}, {"branches": 1, "range_cm-1": [428, 512], "kinetic_energy_percent": {"Li": 93}}], "zero_point_energy_meV_per_atom": 55.9, "vibrational_free_energy_meV_per_atom": {"50 K": 56, "100 K": 55, "200 K": 47, "298 K": 31, "600 K": -58, "1000 K": -232}, "vibrational_entropy_J_per_K_mol_atoms": {"50 K": 0.5, "100 K": 3.4, "200 K": 12.0, "298 K": 19.6, "600 K": 35.4, "1000 K": 47.7}, "isochoric_heat_capacity_J_per_K_mol_atoms": {"50 K": 1.6, "100 K": 7.7, "200 K": 17.0, "298 K": 20.8, "600 K": 23.8, "1000 K": 24.5}, "isochoric_specific_heat_at_298_K_J_per_g_K": 1.36, "mean_on_site_force_constant_N_per_m": {"Li": 51, "S": 98}, "rms_displacement_along_one_axis_at_298_K_Å": {"Li": 0.12, "S": 0.09}, "rms_displacement_along_one_axis_at_0_K_Å": {"Li": 0.088, "S": 0.053}}, "measured": ["The measured highest Raman-active phonon that isn't an LO mode is 373 cm⁻¹, by Raman spectroscopy, on a deposit on a glassy carbon electrode (Prehal et al., Nature Communications, 2022).", "A measured frequency includes anharmonicity, which a harmonic one leaves out, and a mode that the measurement doesn't see can lie higher.", "Measured: highest zone-centre phonon 373 cm⁻¹ (powder, Raman spectroscopy).", "Measured: standard entropy 60.7 J/(mol K) (cubic, 298 K).", "Measured: standard entropy 62.76 J/(mol K) (C1, 298.15 K)."], "ground_state": {"method": "r²SCAN", "program": "dft", "energy_above_hull_meV_per_atom": 0, "magnetic_order": "none"}, "notes_on_the_results": {"notes": ["The zone's boundary is listed only where a wave doubles the cell. The softest mode there has 83% of its kinetic energy on S and 17% on Li, and moves the atoms mostly across the wavevector. S moves furthest."]}, "run_times": {"this_property": ["r²SCAN single point, 41 runs: from 5 s (3 atoms, 6×6×6 k-mesh) to 16 s (18 atoms, 36 k-points) on 4 vCPUs (AMD EPYC), summing to 7.5 min.", "r²SCAN DFPT permittivity and Born charges with their ground state (3 atoms, 6×6×6 k-mesh, further k-points of its own for the field's response): 5 s on 4 vCPUs (AMD EPYC).", "phonopy, phonon spectrum and thermal properties from given force constants (3 atoms): 2 s on 4 vCPUs (AMD EPYC).", "phonopy, phonon density of states from given force constants (3 atoms): 9 s on 4 vCPUs (AMD EPYC).", "phonopy, phonon dispersion from given force constants (3 atoms): 2 s on 4 vCPUs (AMD EPYC).", "Together these used 31 vCPU-minutes."]}}